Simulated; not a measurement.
{"material": "amorphous SiO₂/largely crystalline HfO₂ with an oxide layer of 75% W and 25% Yb", "family": "dipole layers between amorphous silica and largely crystalline hafnia", "design": {"dopant": "W", "codopant": "Yb", "share": 25}, "added_cations_1e14_per_cm2": {"W": 5.44, "Yb": 1.81}, "method": "Learned potentials made this structure. NEP89 quenched the two films, and PET-MAD relaxed them, and then, with every mass set to 25 u, melted the middle of the stack at 5000 K, held it at 3200 K for 4.5 ps, cooled it to 1400 K in 9 ps and then to 100 K, and relaxed it. r²SCAN in VASP at 420 eV (PAW, Γ point, dipole correction) then relaxed it for up to 12 steps, towards 0.12 eV/Å. Atoms tagged 0 stayed where the potentials put them, and those tagged 2 moved as one body. A threshold shift is the vacuum step of a blank, which is the same stack with a layer of HfO₂, less this stack's. The learned potential is poor for open 4f shells, so it melted Lu in place of Yb, and only the DFT relaxation tells the two apart. There Yb is trivalent, with its 4f electrons held in the core, so their levels are left out of the gap. Our DFT code has no PAW file of Eu, Gd or Yb with 4f in the core, so VASP calculated these cells. The undoped ones are our DFT code's.", "check_against_measurements": "This method missed its check: for six elements, differences between mean shifts were 0.32 V off, where 0.25 was allowed and predicting no change gives 0.44. That supports a large change's direction, and not its size. The other quantities are unchecked. No measured shift was compared for W. No measured shift was compared for Yb.", "limits": "There is no silicon channel, gate metal or fixed charge, and the layer was put at the interface by hand. The potentials have no explicit long-range electrostatics. PET-MAD's energies favour large dipoles more than r²SCAN's do, so it probably exaggerates differences between layers. The slab's free faces can set its gap. The melt's height is fixed by an assumed volume for each oxide, which the added thickness mostly repeats.", "note": "This is one small glass. Its step scatters from glass to glass by 0.6 to 1.2 V, depending on the layer, so only the mean of many is a prediction. A state's shares are of its weight inside VASP's PAW spheres, and another division would give other shares.", "zero_of_the_shifts": "The blank only adds HfO₂ to HfO₂, which should shift nothing, yet its vacuum step lies 0.26 ± 0.05 V from that of the stack with no layer, for an unknown cause. So the zero of these shifts is unsure by about that much, and those from the blank were mostly more negative than the measured ones. This layer's mean shift is negative from the blank and positive from the stack with no layer, so the calculation doesn't show which way it moves a threshold.", "threshold_shift_of_all_cells_V": {"mean": -0.183, "standard_error": 0.09, "cells": 126, "mean_from_the_stack_with_no_layer": 0.083}, "r2SCAN": {"vacuum_step_hafnia_less_silica_eV": -1.47, "slab_gap_eV": 3.144, "highest_filled_state_shares": {"O": 0.88, "Si": 0.0, "Hf": 0.12, "W": 0.0, "Yb": 0.0}, "lowest_empty_state_shares": {"O": 0.23, "Si": 0.0, "Hf": 0.07, "W": 0.68, "Yb": 0.01}, "threshold_shift_V": 0.379, "largest_force_left_eV_per_angstrom": 0.136, "dopants": {"W": {"effective_coordination_number": 4.36, "oxygen_bond_angstrom": 1.826, "share_of_its_oxygens_on_Si": 0.0, "share_of_its_oxygens_on_Hf": 0.69}, "Yb": {"effective_coordination_number": 5.36, "oxygen_bond_angstrom": 2.225, "share_of_its_oxygens_on_Si": 0.1, "share_of_its_oxygens_on_Hf": 0.4}}, "Si_O_Si_bridges": 47, "oxygens_on_one_Si": 2, "O_O_bonds": 0}, "structure_from_the_learned_potentials": {"cell_angstrom": [10.5, 10.5, 31.0], "elements": "O O O Si O O Si Si O O O O O O Si O O Si Si O O O Si O O Si Si Si Si O O O Si Si O O O O O O O O O Si O Si O O O O O O Si Si Si O Si O Si O Si O O Si O Si Si O O O O O O O Hf Hf O O O Hf O O O Hf O Hf Hf O O O O Hf O Hf O O Hf O Hf O Hf O O Hf O Hf O O O O O O Hf O O O O Hf Hf Hf O O O O O Hf O Hf O O O Hf Hf Hf O O Hf O Hf O O O O O W W O O O Yb O W O O O O O O O O O O W O O O W O W O O Yb O", "tags": "01010100010011000111100111110000001010000111001100110011100000001111001121211112211112222111111121111222212212222111221122211112121121122122112111111111111111111111111111111", "positions_angstrom": [[1.491, 1.993, 9.07], [2.173, 4.224, 10.429], [9.067, 2.102, 5.564], [5.061, 8.37, 12.042], [9.126, 8.83, 7.722], [2.567, 5.902, 12.427], [10.117, 4.784, 8.446], [3.852, 3.66, 6.733], [1.049, 8.034, 7.789], [4.942, 8.485, 10.444], [8.272, 7.332, 5.722], [5.706, 0.946, 8.291], [7.377, 2.169, 9.973], [0.386, 10.095, 9.368], [5.2, 6.271, 7.348], [8.322, 10.027, 5.527], [3.523, 3.583, 8.293], [0.722, 0.991, 10.115], [1.982, 4.423, 12.03], [0.418, 4.454, 12.425], [2.671, 6.716, 15.462], [2.605, 4.09, 5.821], [10.39, 8.672, 8.724], [1.665, 0.835, 11.446], [9.103, 6.288, 11.96], [8.436, 2.148, 11.211], [7.52, 9.995, 11.696], [9.585, 4.786, 11.59], [1.323, 4.971, 6.196], [8.034, 4.657, 5.918], [4.728, 7.453, 6.342], [4.507, 6.543, 8.795], [7.152, 0.854, 9.042], [3.943, 8.838, 6.638], [2.521, 7.557, 10.321], [4.949, 4.838, 6.643], [9.965, 4.744, 10.018], [9.481, 3.463, 7.742], [6.614, 1.457, 5.845], [8.233, 0.871, 7.823], [0.058, 4.29, 5.456], [7.325, 10.089, 10.066], [1.548, 10.225, 15.901], [3.843, 7.865, 9.431], [1.112, 4.947, 7.824], [1.286, 8.006, 6.176], [9.869, 1.714, 10.609], [3.689, 2.123, 10.562], [4.82, 10.1, 6.211], [6.773, 6.34, 7.609], [8.491, 3.623, 11.883], [9.955, 7.757, 9.973], [9.26, 3.594, 6.125], [5.319, 1.043, 6.701], [2.734, 2.978, 9.538], [3.46, 8.363, 12.643], [2.98, 1.674, 11.982], [9.29, 6.03, 7.807], [9.034, 8.709, 6.097], [0.013, 8.662, 5.448], [8.076, 6.075, 6.725], [2.578, 8.879, 5.788], [1.52, 6.485, 5.699], [8.101, 0.973, 6.2], [6.072, 9.648, 12.445], [2.275, 7.44, 11.932], [9.739, 7.736, 11.574], [0.738, 7.883, 12.246], [3.565, 8.89, 8.217], [4.25, 2.17, 6.305], [3.851, 0.798, 12.987], [7.944, 0.968, 12.228], [6.829, 5.392, 24.846], [2.206, 3.524, 21.508], [4.117, 5.629, 24.946], [4.408, 9.535, 21.309], [1.707, 2.597, 16.188], [9.272, 3.513, 17.413], [6.104, 2.256, 14.276], [4.233, 1.726, 24.985], [8.141, 0.277, 24.988], [9.071, 10.279, 19.68], [0.252, 8.27, 19.53], [4.994, 0.443, 14.567], [1.748, 2.819, 18.733], [6.898, 7.319, 24.159], [1.334, 3.585, 23.376], [5.195, 7.342, 25.378], [10.414, 3.509, 24.965], [0.731, 10.357, 21.486], [7.842, 3.978, 21.935], [0.138, 4.042, 18.735], [8.658, 4.407, 19.676], [8.377, 2.42, 20.83], [8.245, 1.303, 22.532], [6.791, 7.429, 15.381], [9.491, 9.099, 24.781], [2.47, 6.377, 21.838], [3.748, 4.719, 21.011], [8.343, 7.448, 20.591], [5.074, 1.904, 20.174], [7.957, 8.077, 25.552], [8.244, 6.202, 23.014], [9.107, 5.128, 24.539], [5.624, 1.975, 23.552], [1.526, 1.368, 20.273], [2.647, 2.135, 23.903], [4.827, 5.416, 23.131], [4.554, 7.033, 17.648], [2.262, 5.041, 24.382], [2.911, 0.018, 25.145], [8.416, 9.032, 23.07], [6.319, 3.897, 23.397], [3.378, 0.848, 21.043], [3.207, 9.386, 22.876], [0.263, 7.397, 21.764], [10.19, 6.788, 25.025], [4.106, 8.956, 24.615], [7.527, 4.025, 18.005], [10.231, 9.763, 18.193], [4.564, 3.676, 25.46], [5.425, 0.036, 25.105], [7.952, 3.316, 24.444], [5.342, 5.836, 20.065], [6.965, 2.417, 19.377], [9.521, 8.991, 21.19], [0.319, 5.617, 20.031], [9.318, 1.821, 24.322], [5.193, 3.408, 21.59], [0.139, 0.371, 24.932], [5.538, 8.429, 20.06], [3.425, 2.724, 17.515], [6.761, 0.136, 23.479], [9.109, 5.754, 21.221], [4.19, 1.004, 18.529], [2.81, 7.369, 24.841], [1.62, 0.239, 23.412], [8.676, 8.89, 12.022], [1.226, 6.846, 23.634], [5.731, 8.79, 23.212], [0.304, 1.9, 22.896], [10.444, 5.091, 22.895], [0.768, 8.815, 23.748], [5.933, 0.38, 21.415], [2.444, 6.248, 17.152], [7.37, 8.841, 16.249], [9.112, 8.733, 16.719], [1.472, 0.154, 18.678], [5.675, 3.267, 17.048], [3.26, 9.883, 17.2], [9.796, 0.893, 16.984], [6.03, 3.708, 15.305], [6.527, 8.813, 17.807], [7.573, 4.426, 15.691], [5.629, 7.108, 12.789], [6.96, 10.325, 15.343], [10.439, 1.464, 14.19], [4.105, 3.481, 19.373], [4.461, 9.188, 15.437], [2.838, 8.562, 20.327], [2.159, 7.978, 17.799], [0.84, 5.482, 17.333], [1.662, 7.186, 20.276], [2.632, 3.112, 12.734], [3.998, 1.301, 16.0], [10.244, 2.457, 20.194], [0.594, 1.252, 15.757], [2.701, 5.928, 19.371], [5.83, 7.055, 18.876], [7.177, 6.056, 18.101], [3.436, 4.702, 17.081], [4.678, 7.122, 14.651], [4.944, 4.942, 14.682]]}, "structure_after_r2SCAN": {"cell_angstrom": [10.5, 10.5, 31.0], "elements": "O O O Si O O Si Si O O O O O O Si O O Si Si O O O Si O O Si Si Si Si O O O Si Si O O O O O O O O O Si O Si O O O O O O Si Si Si O Si O Si O Si O O Si O Si Si O O O O O O O Hf Hf O O O Hf O O O Hf O Hf Hf O O O O Hf O Hf O O Hf O Hf O Hf O O Hf O Hf O O O O O O Hf O O O O Hf Hf Hf O O O O O Hf O Hf O O O Hf Hf Hf O O Hf O Hf O O O O O W W O O O Yb O W O O O O O O O O O O W O O O W O W O O Yb O", "tags": "01010100010011000111100111110000001010000111001100110011100000001111001121211112211112222111111121111222212212222111221122211112121121122122112111111111111111111111111111111", "positions_angstrom": [[1.491, 1.993, 9.07], [2.206, 4.194, 10.441], [9.067, 2.102, 5.564], [5.08, 8.303, 11.971], [9.126, 8.83, 7.722], [2.611, 5.856, 12.422], [10.117, 4.784, 8.446], [3.852, 3.66, 6.733], [1.049, 8.034, 7.789], [4.941, 8.529, 10.393], [8.272, 7.332, 5.722], [5.706, 0.946, 8.291], [7.38, 2.149, 9.997], [0.384, 10.086, 9.375], [5.2, 6.271, 7.348], [8.322, 10.027, 5.527], [3.523, 3.583, 8.293], [0.74, 0.978, 10.117], [2.022, 4.368, 12.044], [0.452, 4.401, 12.418], [2.871, 6.277, 15.304], [2.605, 4.09, 5.821], [10.39, 8.672, 8.724], [1.698, 0.802, 11.431], [9.14, 6.245, 11.97], [8.458, 2.114, 11.219], [7.556, 9.946, 11.67], [9.612, 4.741, 11.597], [1.323, 4.971, 6.196], [8.034, 4.657, 5.918], [4.728, 7.453, 6.342], [4.507, 6.543, 8.795], [7.152, 0.854, 9.042], [3.943, 8.838, 6.638], [2.53, 7.522, 10.317], [4.949, 4.838, 6.643], [9.969, 4.717, 10.02], [9.481, 3.463, 7.742], [6.614, 1.457, 5.845], [8.233, 0.871, 7.823], [0.058, 4.29, 5.456], [7.334, 10.069, 10.049], [1.778, 9.832, 15.711], [3.835, 7.862, 9.419], [1.112, 4.947, 7.824], [1.286, 8.006, 6.176], [9.89, 1.709, 10.604], [3.715, 2.084, 10.545], [4.82, 10.1, 6.211], [6.773, 6.34, 7.609], [8.517, 3.581, 11.911], [9.976, 7.737, 9.967], [9.26, 3.594, 6.125], [5.319, 1.043, 6.701], [2.754, 2.955, 9.539], [3.51, 8.302, 12.608], [3.03, 1.613, 11.975], [9.29, 6.03, 7.807], [9.034, 8.709, 6.097], [0.013, 8.662, 5.448], [8.076, 6.075, 6.725], [2.578, 8.879, 5.788], [1.52, 6.485, 5.699], [8.101, 0.973, 6.2], [6.107, 9.564, 12.431], [2.303, 7.392, 11.928], [9.77, 7.688, 11.567], [0.767, 7.833, 12.243], [3.565, 8.89, 8.217], [4.25, 2.17, 6.305], [3.912, 0.711, 12.954], [7.996, 0.903, 12.215], [6.961, 4.955, 24.686], [2.381, 3.143, 21.386], [4.249, 5.192, 24.786], [4.532, 9.128, 21.156], [1.888, 2.187, 16.108], [9.478, 3.058, 17.293], [6.25, 1.902, 14.156], [4.366, 1.29, 24.825], [8.273, -0.159, 24.828], [9.269, 9.787, 19.472], [0.416, 7.805, 19.388], [5.128, 0.139, 14.43], [1.948, 2.391, 18.632], [7.03, 6.883, 24.0], [1.467, 3.148, 23.217], [5.327, 6.905, 25.219], [10.547, 3.072, 24.805], [0.874, 9.923, 21.334], [8.005, 3.54, 21.789], [0.332, 3.593, 18.609], [8.852, 3.968, 19.541], [8.568, 1.992, 20.702], [8.384, 0.863, 22.374], [6.97, 7.078, 15.16], [9.623, 8.663, 24.621], [2.61, 5.945, 21.717], [3.936, 4.277, 20.88], [8.487, 7.002, 20.416], [5.259, 1.478, 20.025], [8.089, 7.641, 25.392], [8.376, 5.765, 22.855], [9.239, 4.692, 24.38], [5.756, 1.539, 23.392], [1.675, 0.898, 20.092], [2.78, 1.699, 23.744], [4.959, 4.979, 22.971], [4.712, 6.626, 17.53], [2.395, 4.605, 24.223], [3.044, -0.419, 24.985], [8.548, 8.596, 22.911], [6.451, 3.461, 23.238], [3.52, 0.434, 20.868], [3.345, 8.98, 22.723], [0.364, 6.955, 21.629], [10.322, 6.352, 24.866], [4.238, 8.519, 24.455], [7.735, 3.574, 17.889], [10.448, 9.267, 18.004], [4.696, 3.24, 25.3], [5.557, -0.4, 24.946], [8.084, 2.879, 24.284], [5.485, 5.46, 19.963], [7.151, 1.988, 19.265], [9.656, 8.549, 21.013], [0.496, 5.154, 19.925], [9.45, 1.384, 24.162], [5.372, 2.98, 21.446], [0.271, -0.065, 24.773], [5.672, 8.062, 19.902], [3.608, 2.344, 17.398], [6.893, -0.301, 23.32], [9.261, 5.318, 21.087], [4.384, 0.592, 18.398], [2.942, 6.933, 24.681], [1.752, -0.197, 23.252], [8.697, 8.836, 12.004], [1.359, 6.41, 23.474], [5.864, 8.354, 23.052], [0.43, 1.474, 22.742], [10.583, 4.658, 22.745], [0.901, 8.379, 23.588], [6.056, -0.044, 21.281], [2.649, 5.846, 17.017], [7.563, 8.466, 16.077], [9.328, 8.314, 16.495], [1.652, -0.297, 18.508], [5.874, 2.908, 16.938], [3.452, 9.494, 17.053], [9.989, 0.425, 16.865], [6.23, 3.366, 15.187], [6.757, 8.348, 17.666], [7.822, 3.996, 15.556], [5.67, 6.986, 12.593], [7.102, 9.99, 15.247], [10.622, 1.078, 14.053], [4.301, 3.069, 19.245], [4.627, 8.856, 15.276], [2.974, 8.113, 20.199], [2.308, 7.614, 17.572], [1.045, 5.06, 17.233], [1.808, 6.714, 20.154], [2.681, 3.051, 12.734], [4.195, 0.947, 15.91], [10.423, 2.013, 20.042], [0.779, 0.842, 15.63], [2.883, 5.515, 19.214], [6.018, 6.655, 18.755], [7.317, 5.575, 17.972], [3.64, 4.28, 16.917], [4.842, 6.795, 14.486], [5.213, 4.649, 14.512]]}, "run_times": ["melt and quench of 2 cells with the learned potential PET-MAD, 64 runs (173 atoms): 2,274 to 6,916 s each on 4 vCPUs (AMD EPYC, Intel Xeon).", "r²SCAN relaxation in VASP, 128 runs (173 atoms): 1,358 to 14,206 s each on 16 vCPUs (AMD EPYC, Intel Xeon).", "HSE06 single point in VASP, 4 runs (173 atoms): 2,264 to 3,886 s each on 16 vCPUs (AMD EPYC, Intel Xeon)."]}